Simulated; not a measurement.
{"formula": "Ni2(SO4)3", "space_group": "R-3", "property": "orbital make-up of the electronic states", "method": {"name": "r²SCAN+U (U = 2.4 eV on Ni), with Löwdin's projections of the states", "program": "our DFT code", "known_error": "In our tests on eleven compounds of Cr to Ni, VASP's U, which acts on other orbitals than our DFT code's, gave the d states 1 to 9 points more of the valence edge, in one made the lowest empty state another band's, and moved the d states' centre up by up to 0.4 eV and the anion's p down by up to 0.6 in the five where those were compared, while another choice of orbitals often changes a share by 10 to 60% of itself."}, "notes": ["Our DFT code projects the states on free atoms' orbitals, made orthogonal by Löwdin's method, and our own script averages over energy, so counts and shares are approximate.", "A shell's centre is the mean energy of the middle 80% of its filled states, over all its element's atoms, and its marks are the means around their 10% and 90% points. Its count includes its share of the bonds, so a formally empty shell has one too.", "What a shell has below the lowest energy that is counted, as in the 2s bands of N, O and F, is left out, so its count can be short.", "Energies are from the valence-band top, and states are counted down to −12 eV. A shell may have gaps between its marks, so its centre is a mean and needn't be a level. Weight in a distant band can pull a mark far out, and the centre too.", "The U lowers the filled states of the shell that it acts on and raises the empty ones, so these figures depend on its size.", "The shares of the highest filled and the lowest empty state are means over any states that are degenerate with them. Those within 0.3 eV can differ, since a flatter band nearby can outweigh that state.", "The rest of the states lies in shells that aren't named, such as most elements' outer s, or in no orbital, as between the atoms. Most metals' empty p shells aren't projected on, so their neighbours' counts and shares take in part of that weight.", "The remaining notes are on the crystal's structure and ground state.", "In our tests on oxides of divalent Mn or Ni, the gap in r²SCAN with a U was mostly too narrow, by up to 1.8 eV.", "r²SCAN+U can choose the wrong magnetic order, or give one to a crystal that really has none."], "caution": "The crystal's structure or ground state is in some doubt; see the notes after the results.", "values": {"filled_shells": {"Ni 3d": {"electrons_per_atom": 8.1, "centre_eV": -2.76, "lower_mark_eV": -5.5, "upper_mark_eV": -0.9}, "S 3p": {"electrons_per_atom": 1.2, "centre_eV": -6.19, "lower_mark_eV": -7.4, "upper_mark_eV": -2.9}, "O 2p": {"electrons_per_atom": 4.8, "centre_eV": -3.08, "lower_mark_eV": -7.3, "upper_mark_eV": -0.4}}, "shares_within_0.3_eV_of_the_valence_band_top_percent": {"O 2p": 87, "Ni 3d": 11, "the rest": 1}, "shares_within_0.3_eV_of_the_conduction_band_bottom_percent": {"O 2p": 81, "Ni 3d": 17, "the rest": 2}, "shares_of_the_highest_filled_state_percent": {"O 2p": 88, "Ni 3d": 10, "the rest": 1}, "shares_of_the_lowest_empty_state_percent": {"O 2p": 82, "Ni 3d": 16, "the rest": 2}}, "structure": {"cell": {"a": 8.071, "c": 22.181}, "sites": [["Ni", "6c", 0, 0, 0.1417], ["Ni", "6c", 0, 0, 0.3451], ["S", "18f", 0.0079, 0.2955, 0.2509], ["O", "18f", 0.0178, 0.2166, 0.193], ["O", "18f", 0.0457, 0.8293, 0.0849], ["O", "18f", 0.0884, 0.8588, 0.7022], ["O", "18f", 0.0987, 0.8708, 0.3981]], "relaxed_in": "r²SCAN+U (U = 2.4 eV on Ni)", "starting_structure": "a calculated one from the Materials Project"}, "ground_state": {"method": "r²SCAN+U", "program": "our DFT code", "energy_above_hull_meV_per_atom": 79, "magnetic_order": "antiferromagnetic"}, "notes_on_the_results": {"notes": ["The remaining notes are on the crystal's structure and ground state.", "Learned potentials relaxed some other structures of this formula and put them higher, and DFT didn't calculate them, so one may still be lower.", "The electrons with a U may settle in several states, and this is the lowest that a search found in this cell."]}, "run_times": {"this_property": ["Our DFT code, r²SCAN+U single point with density of states (34 atoms, 5×5×5 k-mesh, 9×9×9 k-mesh for the density of states, spin-polarised): 4.4 min on 16 vCPUs (AMD EPYC)."]}}